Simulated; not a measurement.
{"formula": "LaPd4Zn2Al", "space_group": "R-3m", "property": "orbital make-up of the electronic states", "method": {"name": "r²SCAN, with Löwdin's projections of the states", "program": "our DFT code", "known_error": "In our tests on 61 crystals, our DFT code and VASP agreed within 0.05 eV on a centre and 1 point on a share nine times in ten, but another choice of orbitals often changes a share by 10 to 60% of itself, and typically moves a centre by 0.1 eV, or by 0.3 for an early metal's d and 0.7 for a metal's p."}, "notes": ["Our DFT code projects the states on free atoms' orbitals, made orthogonal by Löwdin's method, and our own script averages over energy, so counts and shares are approximate.", "A shell's centre is the mean energy of the middle 80% of its filled states, over all its element's atoms, and its marks are the means around their 10% and 90% points. Its count includes its share of the bonds, so a formally empty shell has one too.", "In our tests against measurement (in arXiv:1505.05245 and arXiv:2007.11150), r²SCAN put the d states of Zn and Cd 1.6 to 3.2 eV too high.", "Energies are from the Fermi level, and states are counted down to −12 eV, or −17 for La 5d, Zn 3d and Al 3p. A shell may have gaps between its marks, so its centre is a mean and needn't be a level. Weight in a distant band can pull a mark far out, and the centre too.", "Densities of states are of both spins, and are converged to about 5%, except beside narrow peaks and in dips. Those at the Fermi level are averaged over about 0.1 eV, so beside a steep edge they take in its tail.", "The rest of the states lies in shells that aren't named, such as most elements' outer s, or in no orbital, as between the atoms. Most metals' empty p shells aren't projected on, so their neighbours' counts and shares take in part of that weight.", "The d shell of La is wide enough to take in part of the neighbours' states, so its weight in the filled states and at the Fermi level can be too high.", "The f shell of La is empty in the free atom, so its count is mixed in from other states, and its weight in the filled states and at the Fermi level depends much on the projection."], "values": {"filled_shells": {"La 5d": {"electrons_per_atom": 2.1, "centre_eV": -2.11, "lower_mark_eV": -5.0, "upper_mark_eV": -0.2}, "La 4f": {"electrons_per_atom": 0.2, "centre_eV": -1.93, "lower_mark_eV": -4.3, "upper_mark_eV": -0.2}, "Pd 4d": {"electrons_per_atom": 9.4, "centre_eV": -3.44, "lower_mark_eV": -5.2, "upper_mark_eV": -2.2}, "Zn 3d": {"electrons_per_atom": 10.0, "centre_eV": -7.37, "lower_mark_eV": -7.5, "upper_mark_eV": -6.6}, "Al 3p": {"electrons_per_atom": 2.4, "centre_eV": -4.13, "lower_mark_eV": -7.2, "upper_mark_eV": -0.5}}, "states_at_the_fermi_level_per_eV_per_atom": 0.42, "mean_states_per_eV_per_atom_in_ranges_from_the_fermi_level": {"−1.5 to 0 eV": 0.36, "−0.3 to 0 eV": 0.47, "0 to 0.3 eV": 0.41, "0 to 1.5 eV": 0.47}, "shares_at_the_fermi_level_percent": {"La 5d": 26, "Pd 4d": 19, "Al 3p": 13, "La 4f": 3, "Zn 3d": 1, "the rest": 39}, "states_at_the_fermi_level_per_eV_per_atom_of_its_element": {"La 5d": 0.85, "La 4f": 0.098, "Pd 4d": 0.15, "Zn 3d": 0.011, "Al 3p": 0.42}}, "structure": {"cell": {"a": 4.279, "c": 26.267}, "sites": [["La", "3a", 0, 0, 0], ["Pd", "6c", 0, 0, 0.1345], ["Pd", "6c", 0, 0, 0.4049], ["Zn", "6c", 0, 0, 0.2369], ["Al", "3b", 0, 0, 0.5]], "relaxed_in": "r²SCAN", "starting_structure": "a calculated one from the Alexandria database"}, "ground_state": {"method": "r²SCAN", "program": "our DFT code", "energy_above_hull_meV_per_atom": 56, "magnetic_order": "none"}, "notes_on_the_results": {"notes": ["Within 1.5 eV of the Fermi level the density of states, per eV and atom and averaged over about 0.1 eV, is highest (0.55) at +0.70 eV. Within 1.5 eV of the Fermi level it is lowest (0.22) at −0.95 eV."]}, "run_times": {"this_property": ["Our DFT code, r²SCAN single point with density of states (8 atoms, 10×10×10 k-mesh, 18×18×18 k-mesh for the density of states): 29 s on 16 vCPUs (AMD EPYC)."]}}